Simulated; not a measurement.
{"formula": "Zn4TeSe3", "space_group": "P-43m", "property": "self-trapping of a carrier as a small polaron", "of": {"carrier": "hole"}, "method": {"name": "r²SCAN+rVV10 supercell at one k-point, searched from several distortions in PBEsol, with the carrier's self-interaction avoided by taking its energy from an orbital of the distorted, neutral cell and its forces from a run with a twentieth of it", "program": "VASP 6.6.1, with our DFT code for the permittivities", "known_error": "In 34 cases in oxides and halides, of which only three were free holes, it agreed with measurement on whether a carrier traps itself."}, "notes": ["The values leave out spin–orbit coupling.", "The remaining notes are on the crystal's structure and ground state.", "The gap in r²SCAN+rVV10 is typically 20 to 30% too narrow, by our tests.", "With spin–orbit coupling a gap in r²SCAN+rVV10 is usually too narrow, so it needn't be nearer the real one than the gap without."], "structure": {"cell": {"a": 5.754}, "sites": [["Zn", "4e", 0.2591, 0.2591, 0.2591], ["Te", "1a", 0, 0, 0], ["Se", "3c", 0, 0.5, 0.5]], "relaxed_in": "r²SCAN+rVV10", "starting_structure": "an ordered model of a disordered alloy, made by putting other elements into a structure from the Materials Project or the Crystallography Open Database and relaxing it with the learned potential PET-OMat"}, "values": {"trapping_energy_eV": 0.0}, "ground_state": {"method": "r²SCAN+rVV10", "program": "our DFT code", "energy_above_hull_meV_per_atom": 20, "magnetic_order": "none"}, "notes_on_the_results": {"notes": ["The supercell has 48 atoms, and its images lie 10.0 Å apart. In that cell, at one mean-value k-point, away from Γ, VASP relaxed four starting distortions with PBEsol, in which none bound the hole, and then the likeliest of them with r²SCAN+rVV10. In r²SCAN+rVV10, at that k-point, the undistorted cell's highest filled orbital is 48% on Se, 28% on Te and 24% on Zn, counting only what lies within spheres about the atoms.", "No self-trapped hole was found. From the likeliest starting structure it spread too far to count as localised in both functionals, even when the forces that it exerts on the atoms were artificially increased. So the trapping energy is given as 0. A large polaron, wider than the cell, isn't ruled out.", "A starting distortion around a single atom was calculated for Se, Te and Zn. The valence-band top is mixed with Zn's 3d levels, which r²SCAN+rVV10 puts too high. That favours a free hole, so a hole that would trap itself may have been missed."]}, "run_times": {"this_property": ["Our DFT code, r²SCAN single point, 2 runs (8 atoms): 8 s (54 k-points) and 8 s (256 k-points) on 4 vCPUs (AMD EPYC).", "Our DFT code, r²SCAN single point with band energies, 2 runs (8 atoms, 54 k-points): 7 s (bands at 3 k-points) and 10 s (bands at 36 k-points) on 4 vCPUs (AMD EPYC).", "Our DFT code, r²SCAN DFPT Γ-point phonons, permittivity and Born charges with their ground state (8 atoms, 5×5×5 k-mesh, 7×7×7 k-mesh for the density and further k-points of its own for the field's response): 40 s on 16 vCPUs (AMD EPYC)."]}}